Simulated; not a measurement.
{"formula": "TmCuSi", "space_group": "P6_3/mmc", "property": "surface energy and work function", "of": {"face": "(0 0 0 1)", "terminations": ["CuSi, with Tm at 1.85 Å beneath it as cut", "Tm, with CuSi at 1.85 Å beneath it as cut"]}, "method": {"name": "r²SCAN on a slab", "program": "our DFT code", "known_error": "In our r²SCAN tests, work functions were 0.2 eV too low on average and up to 0.7 (37 faces of 16 crystals), and five elements' mean surface energies within 21% of measurement; compounds' are untested."}, "notes": ["The surface stress is rough: in our test on one face of a metal, it went from 0.8 to 1.9 N/m with the mesh and the thickness.", "The cut breaks 20.9 Tm–Cu (2.99 Å), 20.9 Tm–Si (2.99 Å) and 7.0 Tm–Tm (3.70 Å) bonds per nm², for the two new faces together.", "The slab's two sides differ, so its energy and stress are their means, and any pair of numbers is in the order of the terminations.", "The slab is bare and stoichiometric. A learned potential (PET-OMat) chose its cut and starting positions, from which r²SCAN relaxed it, with its middle held. A reconstruction may have been missed, and no other thickness was tried.", "The remaining notes are on the crystal's structure and ground state.", "Tm is calculated as trivalent, with its 4f electrons held in the core, so their moment and levels are left out. Its PAW file is pslibrary's, regenerated with an added f projector that was set by agreement with VASP."], "structure": {"cell": {"a": 4.075, "c": 7.395}, "sites": [["Tm", "2a", 0, 0, 0], ["Cu", "2c", "1/3", "2/3", 0.25], ["Si", "2d", "1/3", "2/3", 0.75]], "relaxed_in": "r²SCAN", "starting_structure": "a measured one from the Crystallography Open Database", "slab": {"atoms": 12, "thickness_A": 14.8, "surface_cell": {"a": 4.08, "b": 4.08, "gamma": 120.0}}}, "values": {"mean_surface_energy_J_per_m2": 1.91, "work_function_eV": [5.03, 3.38], "mean_tensile_surface_stress_averaged_over_directions_N_per_m": 1.7, "outer_atoms_move_out_from_slab_middle_A": [{"Cu": -0.02, "Si": -0.15}, {"Tm": -0.05}]}, "ground_state": {"method": "r²SCAN", "program": "our DFT code", "energy_above_hull_meV_per_atom": 0, "magnetic_order_without_4f_moments": "none"}, "notes_on_the_results": {"notes": ["Another cut of this face gives 1.77 J/m²."]}, "run_times": {"this_property": ["The learned potential PET-OMat, first guess at the structure, which DFT may not use (6 atoms): 7 s on 4 vCPUs (Intel Xeon).", "The learned potential PET-OMat, screening and relaxations of candidate slabs, 3 runs (at most 112 atoms): from 34 s (1 face) to 8.9 min (13 faces) on 16 vCPUs (AMD EPYC), summing to 11 min.", "Our DFT code, r²SCAN relaxation in a fixed cell, 5 runs (cell with vacuum): from 16 s (12 atoms, 81 k-points, 6 steps) to 75 s (48 atoms, 25 k-points, 7 steps) on 16 vCPUs (AMD EPYC), summing to 3.8 min.", "Our DFT code, r²SCAN single point, 6 runs: from 18 s (12 atoms, 931 k-points) to 78 s (30 atoms, 84 k-points, cell with vacuum) on 16 vCPUs (AMD EPYC), summing to 4.5 min.", "Our DFT code, r²SCAN single point, 4 runs: from 13 s (6 atoms, 1,764 k-points) to 90 s (6 atoms, 2,184 k-points) on 4 vCPUs (AMD EPYC), summing to 3.6 min.", "Together these used 5.3 vCPU-hours.", "These runs were for 5 cuts of its faces together."]}}